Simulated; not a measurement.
{"formula": "Rh2MoIn", "space_group": "P4/mmm", "property": "relaxed structure and formation energy", "method": {"name": "r²SCAN", "program": "dft", "known_error": "On alloys and other crystals with few anions or none in our tests, it missed measured formation enthalpies by 0.05 eV per atom and volumes by 1.5% on average. Its competing phases and elements may have used any of our builds. Put on one zero, their energies agreed within 0.13 meV per atom in nine of ten, but about one magnetic run in fifty ended in another state."}, "notes": ["A learned potential took the relaxation's first steps, and DFT finished it. No distortion of lower symmetry was looked for, except any that an order of spins or orbitals brings, so the crystal may be unstable against one.", "The hull is built from a list of measured and predicted phases of these elements, in the same method. Most of those were relaxed by a learned potential and then loosely by DFT, which in a few left the potential's cell as it was.", "In our tests the cohesive energies of 22 transition metals missed by 0.4 eV per atom on average, and a compound carries its elements' errors in proportion.", "The states at the Fermi level are averaged over about 0.1 eV.", "Our list of phases has no other structure of this formula, so none was compared."], "values": {"formation_energy_eV_per_atom": -0.297, "energy_above_hull_meV_per_atom": 57, "cohesive_energy_eV_per_atom": 5.02, "band_gap_eV": 0.0, "states_at_fermi_level_per_eV_per_atom": 0.52, "unenhanced_sommerfeld_coefficient_mJ_per_K2_per_mol_of_atoms": 1.22, "density_g_per_cm3": 11.18, "volume_Å3_per_atom": 15.47, "magnetic_order": "none", "dimensions_of_bonding": 3, "is_polar": false, "nearest_neighbours_Å": {"Rh–Mo": 2.7, "Rh–In": 2.83}, "neighbours": {"Rh": "4 Mo at 2.70 Å, 4 In at 2.83 Å and 4 Rh at 2.87 Å [cuboctahedron]", "Mo": "8 Rh at 2.70 Å and 4 Mo at 2.87 Å [cuboctahedron]", "In": "8 Rh at 2.83 Å and 4 In at 2.87 Å [cuboctahedron]"}, "shortest_distances_of_other_pairs_Å": {"Mo–In": 3.76}, "lowest_mixture_of_other_formulas": [{"formula": "RhIn", "space_group": "Pm-3m", "share_of_atoms": 0.5, "formation_energy_eV_per_atom": -0.515, "structure_is_from": "the Materials Project"}, {"formula": "MoRh2", "space_group": "Pnma", "share_of_atoms": 0.375, "formation_energy_eV_per_atom": -0.256, "structure_is_from": "Alexandria"}, {"formula": "Mo", "share_of_atoms": 0.125}], "energy_above_that_mixture_meV_per_atom": 57}, "structure": {"cell": {"a": 2.867, "c": 7.528}, "sites": [["Rh", "2g", 0, 0, 0.2376], ["Mo", "1c", 0.5, 0.5, 0], ["In", "1d", 0.5, 0.5, 0.5]], "relaxed_in": "r²SCAN", "before_relaxation": {"source": "a calculated one from the Alexandria database", "space_group": "P4/mmm", "cell": {"a": 2.889, "c": 7.629}, "sites": [["Rh", "2g", 0, 0, 0.235], ["Mo", "1c", 0.5, 0.5, 0], ["In", "1d", 0.5, 0.5, 0.5]]}}, "notes_on_the_results": {"notes": ["The formation energy is relative to fcc Rh, bcc Mo and tetragonal In.", "No lower state came from starting with parallel or opposed spins."]}, "run_times": {"relaxation_and_ground_state": ["The learned potential PET-MAD, first guess at the structure, which DFT may not use (4 atoms): 11 s on 4 vCPUs (Intel Xeon).", "r²SCAN single point, 10 runs: from 5 s (4 atoms, 486 k-points, spin-polarised, light settings) to 14 s (8 atoms, 288 k-points, spin-polarised, light settings) on 4 vCPUs (AMD EPYC), summing to 86 s.", "r²SCAN relaxation (4 atoms, 588 k-points, 5 steps): 10 s on 4 vCPUs (AMD EPYC).", "r²SCAN relaxation (4 atoms, 3,468 k-points, 5 steps): 10 s on 16 vCPUs (AMD EPYC).", "r²SCAN single point with band energies (4 atoms, 726 k-points, bands at 288 k-points): 8 s on 4 vCPUs (AMD EPYC).", "Together these used 10 vCPU-minutes."]}}